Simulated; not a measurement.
{"material": "amorphous SiO₂/largely crystalline HfO₂ with an oxide layer of Ra, at 3.6×10¹⁴ cations/cm²", "family": "thinner and thicker dipole layers between amorphous silica and largely crystalline hafnia", "design": {"dopant": "Ra", "codopant": null, "share": 50, "cations": 4}, "added_cations_1e14_per_cm2": {"Ra": 3.63}, "method": "Learned potentials made this structure. NEP89 quenched the two films, and PET-MAD relaxed them, and then, with every mass set to 25 u, melted the middle of the stack at 5000 K, held it at 3200 K for 4.5 ps, cooled it to 1400 K in 9 ps and then to 100 K, and relaxed it. r²SCAN at 500 eV (PAW, Γ point, dipole correction) then relaxed it for up to 12 steps, towards 0.12 eV/Å. Atoms tagged 0 stayed where the potentials put them, and those tagged 2 moved as one body. The undoped stacks' and crystalline oxides' values were calculated beforehand in the DFT code, with the same PAW files. A threshold shift is the vacuum step of a blank, which is the same stack with a layer of HfO₂, less this stack's. The blank's layer has as many cations as this one. What HSE06 adds to the blank is taken from a blank with eight. No cell was tested for whether bonds still join the silica to the hafnia.", "check_against_measurements": "At this dose the method failed its check. With La, Al and Y, mean shifts from the blank were 0.165 V off, where predicting no shift gives 0.166, though the three came out in the measured order. From the stack with no layer, which wasn't the check's zero, they were 0.05 V off. The measured values were interpolated or scaled from other doses, and the other elements and quantities are unchecked at this one. No measured shift was compared for Ra.", "limits": "There is no silicon channel, gate metal or fixed charge, and the layer was put at the interface by hand. The potentials have no explicit long-range electrostatics. PET-MAD's energies favour large dipoles more than r²SCAN's do, so it probably exaggerates differences between layers. The slab's free faces can set its gap. The melt's height is fixed by an assumed volume for each oxide, which the added thickness mostly repeats.", "note": "This is one small glass. Its step scatters from glass to glass by 0.6 to 1.2 V, depending on the layer, so only the mean of many is a prediction. A state's shares are as the DFT code divides it among the atoms, and another division would give other shares.", "zero_of_the_shifts": "The blank only adds HfO₂ to HfO₂, which should shift nothing, yet its vacuum step lies 0.21 ± 0.05 V from that of the stack with no layer, for an unknown cause. So the zero of these shifts is unsure by about that much, and those from the blank were mostly more negative than the measured ones.", "threshold_shift_of_all_cells_V": {"mean": -0.875, "standard_error": 0.082, "cells": 128, "mean_from_the_stack_with_no_layer": -0.662}, "r2SCAN": {"vacuum_step_hafnia_less_silica_eV": -0.514, "slab_gap_eV": 4.273, "highest_filled_state_shares": {"Si": 0.0, "O": 0.95, "Hf": 0.05, "Ra": 0.0}, "lowest_empty_state_shares": {"Si": 0.06, "O": 0.61, "Hf": 0.21, "Ra": 0.12}, "threshold_shift_V": -1.23, "largest_force_left_eV_per_angstrom": 0.078, "dopants": {"Ra": {"effective_coordination_number": 5.19, "oxygen_bond_angstrom": 2.733, "share_of_its_oxygens_on_Si": 0.4, "share_of_its_oxygens_on_Hf": 0.7}}, "Si_O_Si_bridges": 45, "oxygens_on_one_Si": 6, "O_O_bonds": 0}, "structure_from_the_learned_potentials": {"cell_angstrom": [10.5, 10.5, 28.0], "elements": "Si O O O O O O Si O Si O O Si O Si Si O O O O O O O Si O Si Si Si O Si O O Si O Si O O O Si Si O O O O O O Si Si O O O O O O Si Si O O O O O Si Si O O O O Si O Si O Si O Hf Hf O Hf Hf Hf O O Hf Hf O O Hf Hf O Hf O O O O O O O Hf O Hf Hf O O O Hf O O O O O O Hf O O Hf O O O Hf O O O Hf O O O Hf O Hf O O O O O O O Hf Hf O Hf Hf O O O O Ra O O Ra Ra O O Ra", "tags": "00010101010100010110011010101001110000010110100111100011001011001011111012222121222122121121212221111221221122111111122222211221112121211221211111111111", "positions_angstrom": [[4.192, 7.309, 6.144], [10.113, 2.678, 6.82], [5.676, 0.878, 5.022], [3.402, 5.273, 12.142], [7.445, 2.252, 6.527], [6.895, 9.179, 12.327], [2.158, 2.069, 6.298], [3.363, 9.499, 12.149], [2.629, 6.923, 5.916], [0.725, 0.293, 11.428], [1.363, 6.406, 8.245], [2.14, 6.949, 10.556], [7.486, 5.762, 8.478], [6.693, 7.176, 8.365], [5.198, 10.013, 5.841], [8.514, 0.284, 9.667], [8.448, 8.192, 6.277], [7.597, 5.084, 9.921], [8.12, 6.588, 11.934], [10.499, 6.681, 5.877], [5.989, 3.708, 5.154], [3.18, 3.007, 10.717], [10.131, 7.407, 10.297], [3.377, 1.341, 7.094], [9.476, 8.651, 12.644], [1.363, 6.176, 6.617], [8.239, 9.593, 13.189], [5.959, 2.256, 5.904], [4.669, 10.373, 11.602], [1.162, 3.162, 6.98], [6.44, 9.789, 6.862], [9.099, 4.12, 11.929], [0.851, 6.44, 9.752], [9.75, 10.477, 10.694], [8.837, 1.728, 7.125], [5.156, 6.067, 5.784], [8.263, 9.516, 8.68], [6.666, 4.734, 7.524], [5.213, 7.354, 8.982], [0.114, 4.676, 11.846], [4.788, 8.552, 5.238], [3.649, 2.996, 13.451], [4.637, 6.274, 10.034], [4.737, 2.256, 7.004], [7.06, 0.393, 10.476], [1.644, 3.34, 8.536], [6.424, 5.077, 5.93], [6.054, 9.707, 11.018], [8.1, 9.347, 14.782], [2.027, 9.758, 11.231], [1.288, 3.813, 12.528], [8.926, 6.031, 7.795], [8.643, 1.626, 8.732], [3.774, 10.405, 6.51], [2.922, 3.675, 12.219], [7.744, 5.034, 11.54], [4.245, 7.67, 7.742], [7.83, 5.786, 5.43], [5.515, 8.677, 9.924], [1.404, 4.589, 6.294], [0.097, 6.188, 12.574], [9.579, 7.277, 11.834], [8.938, 6.659, 6.284], [8.978, 0.225, 6.512], [0.716, 0.443, 13.027], [2.813, 1.052, 8.591], [0.458, 4.955, 10.289], [2.221, 2.243, 9.6], [1.091, 1.615, 10.554], [3.543, 6.576, 11.199], [6.526, 4.488, 12.344], [8.029, 9.513, 7.07], [7.781, 2.162, 15.791], [9.435, 1.568, 22.551], [4.187, 9.401, 21.45], [0.688, 7.962, 22.975], [5.936, 1.566, 22.552], [0.626, 3.46, 17.586], [9.435, 6.817, 22.55], [4.091, 9.479, 19.281], [2.437, 8.285, 21.158], [7.685, 9.404, 21.454], [2.436, 6.814, 22.547], [4.074, 4.484, 19.295], [0.683, 5.522, 22.917], [0.686, 4.151, 21.449], [9.32, 6.003, 18.772], [7.681, 5.524, 22.924], [2.659, 0.468, 18.797], [0.652, 9.916, 19.117], [7.687, 2.716, 22.977], [9.597, 7.211, 17.093], [5.936, 3.037, 21.162], [2.649, 10.094, 16.881], [7.687, 7.966, 22.978], [4.185, 7.963, 22.976], [7.684, 4.154, 21.452], [9.363, 4.585, 17.224], [9.012, 0.707, 15.401], [5.922, 0.046, 18.813], [7.707, 9.595, 19.382], [2.436, 3.034, 21.157], [4.184, 2.713, 22.976], [4.067, 8.442, 17.179], [7.681, 0.275, 22.926], [9.424, 0.315, 20.967], [9.407, 10.063, 17.081], [4.386, 6.848, 18.444], [0.688, 2.713, 22.975], [2.431, 0.31, 20.965], [2.42, 5.918, 18.783], [4.468, 7.424, 15.596], [0.373, 1.46, 15.535], [7.855, 3.207, 17.592], [2.117, 4.8, 17.038], [0.747, 8.876, 15.345], [9.662, 2.198, 18.164], [0.686, 9.401, 21.449], [9.435, 8.289, 21.162], [5.931, 0.314, 20.966], [0.683, 0.272, 22.919], [4.186, 4.152, 21.449], [2.432, 5.56, 20.965], [5.797, 9.482, 17.146], [2.208, 7.463, 17.287], [5.936, 6.814, 22.551], [5.93, 5.563, 20.964], [5.888, 5.525, 18.893], [7.716, 4.307, 19.354], [0.606, 7.037, 19.107], [4.186, 0.272, 22.922], [7.316, 1.477, 18.495], [5.937, 8.287, 21.163], [6.233, 4.42, 17.191], [9.424, 5.564, 20.965], [1.603, 0.004, 14.831], [9.18, 0.394, 18.885], [9.436, 3.038, 21.162], [2.436, 1.565, 22.549], [0.473, 8.507, 17.474], [4.186, 5.521, 22.92], [3.18, 9.889, 13.698], [7.454, 6.763, 18.583], [0.725, 4.448, 19.274], [6.17, 2.16, 12.989], [4.435, 1.407, 18.523], [8.505, 0.691, 13.313], [2.248, 6.551, 14.702], [4.107, 3.052, 16.586], [3.834, 7.903, 12.114], [1.954, 2.091, 17.955], [7.191, 7.227, 15.854]]}, "structure_after_r2SCAN": {"cell_angstrom": [10.5, 10.5, 28.0], "elements": "Si O O O O O O Si O Si O O Si O Si Si O O O O O O O Si O Si Si Si O Si O O Si O Si O O O Si Si O O O O O O Si Si O O O O O O Si Si O O O O O Si Si O O O O Si O Si O Si O Hf Hf O Hf Hf Hf O O Hf Hf O O Hf Hf O Hf O O O O O O O Hf O Hf Hf O O O Hf O O O O O O Hf O O Hf O O O Hf O O O Hf O O O Hf O Hf O O O O O O O Hf Hf O Hf Hf O O O O Ra O O Ra Ra O O Ra", "tags": "00010101010100010110011010101001110000010110100111100011001011001011111012222121222122121121212221111221221122111111122222211221112121211221211111111111", "positions_angstrom": [[4.192, 7.309, 6.144], [10.113, 2.678, 6.82], [5.676, 0.878, 5.022], [3.351, 5.253, 12.146], [7.445, 2.252, 6.527], [6.773, 9.073, 12.139], [2.158, 2.069, 6.298], [3.237, 9.491, 12.147], [2.629, 6.923, 5.916], [0.631, 0.289, 11.368], [1.363, 6.406, 8.245], [2.066, 6.866, 10.573], [7.486, 5.762, 8.478], [6.693, 7.176, 8.365], [5.198, 10.013, 5.841], [8.432, 0.297, 9.662], [8.448, 8.192, 6.277], [7.581, 5.007, 9.868], [7.995, 6.554, 11.815], [10.499, 6.681, 5.877], [5.989, 3.708, 5.154], [3.12, 2.996, 10.714], [10.061, 7.393, 10.201], [3.377, 1.341, 7.094], [9.349, 8.621, 12.511], [1.363, 6.176, 6.617], [8.066, 9.497, 13.048], [5.959, 2.256, 5.904], [4.552, 10.373, 11.596], [1.162, 3.162, 6.98], [6.44, 9.789, 6.862], [8.978, 4.064, 11.897], [0.789, 6.406, 9.729], [9.664, 10.473, 10.654], [8.837, 1.728, 7.125], [5.156, 6.067, 5.784], [8.263, 9.516, 8.68], [6.666, 4.734, 7.524], [5.213, 7.354, 8.982], [-0.021, 4.631, 11.756], [4.788, 8.552, 5.238], [3.472, 2.94, 13.434], [4.615, 6.3, 10.047], [4.737, 2.256, 7.004], [6.946, 0.426, 10.404], [1.644, 3.34, 8.536], [6.424, 5.077, 5.93], [5.92, 9.742, 10.935], [7.812, 9.212, 14.603], [1.921, 9.738, 11.186], [1.183, 3.836, 12.464], [8.926, 6.031, 7.795], [8.643, 1.626, 8.732], [3.774, 10.405, 6.51], [2.823, 3.676, 12.199], [7.632, 4.984, 11.496], [4.245, 7.67, 7.742], [7.83, 5.786, 5.43], [5.406, 8.748, 9.806], [1.404, 4.589, 6.294], [-0.06, 6.151, 12.456], [9.445, 7.248, 11.713], [8.938, 6.659, 6.284], [8.978, 0.225, 6.512], [0.55, 0.495, 12.939], [2.813, 1.052, 8.591], [0.324, 4.919, 10.2], [2.191, 2.228, 9.595], [1.015, 1.592, 10.47], [3.495, 6.564, 11.213], [6.374, 4.476, 12.254], [8.029, 9.513, 7.07], [7.318, 1.996, 15.5], [8.828, 1.383, 22.281], [3.581, 9.216, 21.18], [0.082, 7.778, 22.704], [5.329, 1.381, 22.281], [0.051, 3.258, 17.283], [8.828, 6.632, 22.28], [3.527, 9.293, 19.038], [1.83, 8.1, 20.887], [7.078, 9.219, 21.183], [1.83, 6.629, 22.277], [3.475, 4.299, 19.02], [0.076, 5.337, 22.646], [0.08, 3.966, 21.178], [8.732, 5.794, 18.483], [7.074, 5.339, 22.653], [2.117, 0.33, 18.578], [0.072, 9.714, 18.891], [7.08, 2.532, 22.707], [9.017, 7.021, 16.821], [5.33, 2.852, 20.892], [2.254, 10.04, 16.646], [7.081, 7.781, 22.707], [3.579, 7.778, 22.706], [7.078, 3.969, 21.181], [8.778, 4.395, 16.917], [8.661, 0.594, 15.245], [5.354, -0.118, 18.554], [7.128, 9.433, 19.128], [1.83, 2.849, 20.886], [3.577, 2.528, 22.705], [3.542, 8.272, 16.976], [7.075, 0.09, 22.656], [8.818, 0.13, 20.696], [8.906, 9.895, 16.879], [3.8, 6.664, 18.237], [0.082, 2.528, 22.705], [1.825, 0.125, 20.695], [1.834, 5.732, 18.507], [3.957, 7.25, 15.415], [0.002, 1.409, 15.439], [7.27, 3.041, 17.308], [1.513, 4.64, 16.764], [0.304, 8.85, 15.166], [9.074, 2.018, 17.885], [0.08, 9.216, 21.179], [8.828, 8.104, 20.892], [5.325, 0.129, 20.695], [0.076, 0.087, 22.648], [3.579, 3.967, 21.178], [1.826, 5.375, 20.694], [5.262, 9.315, 16.903], [1.655, 7.353, 17.075], [5.33, 6.63, 22.28], [5.324, 5.378, 20.694], [5.298, 5.33, 18.609], [7.124, 4.104, 19.082], [0.007, 6.841, 18.846], [3.58, 0.087, 22.651], [6.744, 1.297, 18.197], [5.33, 8.103, 20.892], [5.652, 4.23, 16.901], [8.817, 5.379, 20.694], [1.294, -0.075, 14.765], [8.595, 0.236, 18.644], [8.829, 2.854, 20.892], [1.83, 1.38, 22.278], [-0.132, 8.316, 17.247], [3.579, 5.336, 22.65], [2.946, 9.88, 13.673], [6.867, 6.558, 18.321], [0.094, 4.257, 18.991], [6.013, 2.116, 12.964], [3.878, 1.247, 18.346], [8.318, 0.592, 13.164], [1.742, 6.355, 14.577], [3.518, 2.849, 16.341], [3.746, 7.915, 12.084], [1.383, 1.966, 17.844], [6.641, 7.085, 15.548]]}, "run_times": ["melt and quench of 2 cells with the learned potential PET-MAD, 64 runs (152 atoms): 1,861 to 4,522 s each on 4 vCPUs (AMD EPYC, Intel Xeon).", "r²SCAN relaxation, 128 runs (152 atoms): 225 to 1,373 s each on 16 vCPUs (AMD EPYC, Intel Xeon).", "HSE06 single point, 4 runs (152 atoms): 377 to 443 s each on 16 vCPUs (AMD EPYC)."]}